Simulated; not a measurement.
{"formula": "Nb3Co2Si", "space_group": "Fd-3m", "property": "Raman spectrum", "method": {"name": "harmonic modes at Γ, from force constants by displacements in r²SCAN", "program": "The DFT code, with our own scripts for the modes and their symmetries", "known_error": "In our tests on 8 metals, half of 23 measured Raman lines were met within 2.1%, but three were 13 to 15% off."}, "notes": ["The lines' areas aren't calculated.", "Scattering by magnons is left out.", "The k-points can move a metal's low modes far: in our tests a denser mesh raised one by half in one metal, and made a large imaginary one real in another.", "The remaining notes are on the crystal's structure and ground state.", "r²SCAN puts the magnetic metals Cr, Fe and Co too low in energy beside many of their compounds, so one that has been made can seem unstable, most of all where that element is among its competing phases.", "r²SCAN can give a metal moments that are too large, or that the real one lacks, and can choose the wrong order."], "caution": "Some of these results are doubtful; see the notes after them.", "structure": {"origin_choice": 2, "cell": {"a": 11.143}, "sites": [["Nb", "48f", 0.4234, 0.125, 0.125], ["Co", "32e", 0.2057, 0.2057, 0.2057], ["Si", "16c", 0, 0, 0]], "relaxed_in": "r²SCAN", "starting_structure": "a calculated one from the Materials Project"}, "values": {"lines_allowed_by_symmetry": 9, "strongest_line_cm-1": null, "strongest_line_percent_of_area": null, "strongest_line_efficiency_1e-9_per_cm_per_sr": null, "total_efficiency_1e-9_per_cm_per_sr": null, "lines": [{"frequency_cm-1": 125, "symmetry": "Eg", "kinetic_energy_and_motion": "Nb 91%"}, {"frequency_cm-1": 137, "symmetry": "T2g", "kinetic_energy_and_motion": "Nb 61%, Co 39%"}, {"frequency_cm-1": 160, "symmetry": "T2g", "kinetic_energy_and_motion": "Nb 85%"}, {"frequency_cm-1": 170, "symmetry": "A1g", "kinetic_energy_and_motion": "Nb 99%"}, {"frequency_cm-1": 193, "symmetry": "T2g", "kinetic_energy_and_motion": "Nb 75%, Co 25%"}, {"frequency_cm-1": 240, "symmetry": "T2g", "kinetic_energy_and_motion": "Nb 73%, Co 27%"}, {"frequency_cm-1": 246, "symmetry": "Eg", "kinetic_energy_and_motion": "Co 91%"}, {"frequency_cm-1": 260, "symmetry": "T2g", "kinetic_energy_and_motion": "Co 94%"}, {"frequency_cm-1": 273, "symmetry": "A1g", "kinetic_energy_and_motion": "Co 99%"}], "optical_modes_by_where_symmetry_allows_them": {"Raman": "2A1g + 2Eg + 5T2g", "infrared": "6T1u", "neither Raman nor infrared": "3A2u + 3Eu + 3T1g + 4T2u"}}, "ground_state": {"method": "r²SCAN", "program": "dft", "energy_above_hull_meV_per_atom": 64, "magnetic_order": "ferromagnetic"}, "notes_on_the_results": {"notes": ["In r²SCAN the crystal has no gap, so any laser would be in resonance.", "A separate calculation of its harmonic spectrum, by frozen waves, found no imaginary mode at its own wavevectors."]}, "run_times": {"this_property": ["r²SCAN finite-difference Γ-point phonons with their ground state (24 atoms, 7×7×7 k-mesh, spin-polarised): 38 min on 16 vCPUs (Intel Xeon)."]}}